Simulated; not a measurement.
{"property": "XPS core-level shifts at a defect", "host": "monoclinic ZrO₂", "formula": "ZrO2", "space_group": "P2_1/c", "defect": "C on a site of O next to N on a site of O", "symbol": "C_O–N_O(+3)", "charge": 3, "series": ["Core-level shifts of C in monoclinic ZrO₂", "Core-level shifts of N in monoclinic ZrO₂", "Core-level shifts of the host's atoms around a guest on a site of O next to N on a site of O in monoclinic ZrO₂"], "method": "Every value is calculated by DFT, and not measured, in the plane-wave PAW program VASP 6.6.1. The cell has 144 sites, on a lattice from r²SCAN in our DFT code, with one mean-value k-point, a cutoff of 410 eV and the PAW files C, N, O and Zr_sv. The start is the lowest state of this charge in an earlier search of many sites, shapes and spins, in r²SCAN and HSE06. Its relaxation is in the meta-GGA r²SCAN, as a closed shell. That state's bonds, charges and core levels are used to choose at most three atoms, within 5.5 Å of the defect. On that structure, r²SCAN, the screened hybrid HSE06 and the GGA PBEsol give each one's binding energy as the difference of two total energies (ΔSCF), without and with a whole core hole. Its electron leaves the cell, the valence electrons relax, and the atoms and the other core electrons are held. The hole has no spin, and there is no spin–orbit coupling. Such an energy holds a constant of the PAW file, so only its shift is given, from a reference in the same supercell. Our own code aligns each cell with the perfect one by its far atoms' core levels, and takes out the potential of a charged defect's images, as Kumagai and Oba's point charges (Phys. Rev. B 89, 195205) in the crystal's calculated static permittivity. Bader charges are from critic2, with the smooth valence density summed in the whole density's basins, so they can differ from all-electron ones. The warm-ups start from neutral atoms' density, which in a charged cell draws a harmless warning from VASP's mixer (BRMIX).", "definitions": "A positive shift is to a higher binding energy. It's that between two peaks of one sample, with one Fermi level, in the limit of few defects. A defect that moves the Fermi level also moves all the peaks together, which isn't counted. A charged defect's own potential is counted, with no screening by free carriers or by a nearby defect of the other sign. The initial-state part is from the Kohn–Sham core level in the ground state, and the screening part is the rest, which is negative where the electrons screen the hole better than at the reference. The final state is the one that an SCF with a closed shell reached, and there are no satellites, widths or intensities. Few atoms lie beside a dilute defect, so a shift doesn't show that its peak could be seen. A small v is a vacancy.", "lab_check": "This method missed its lab check, whose mark was a mean miss of 25%. On 36 shifts of a host's atom with one or two known bonds changed, r²SCAN's mean miss was 0.63 eV, or 56% of the measured shifts' mean size (59% in HSE06 and 52% in PBEsol). Of the 34 that were measured at 0.3 eV or more, it gave 33 the right sign and 1 almost no shift, but it gave the smaller shift of Si–H in silicon the wrong sign. All are lines of O, C, Si, Ge or As, so no metal's line was checked, and none was measured at a lone defect in a bulk crystal. They are of the same bond at a surface, at an interface or in a film, where its strain, screening and charge differ. Our shift was too large in 13 of the 14 where our defect was charged (mostly O–H), and too small in 15 of the 22 where it was neutral. On 6 shifts between two forms of a guest, mostly in heavily doped or implanted samples, r²SCAN's mean miss was 2.55 eV (89%), with every sign right. Most of that miss is from two shifts in SiO₂ between forms of opposite charge, which it made about 2.5 times too large.", "known_error": "In our tests in r²SCAN, a cell about twice as large moved 35 shifts at 16 charged defects by a mean 0.02 eV (1.5% of their mean size) and at most 0.08, and 12 shifts at 6 neutral ones by a mean 0.04 eV (6%) and at most 0.15, at a deep defect in silicon. A cutoff of 600 eV with harder PAW files for the light elements moved 20 shifts by a mean 0.01 eV (0.7%). Like atoms' core levels in the perfect cells differ by up to 0.04 eV, and mostly by under 0.01, so a shift of under 0.1 eV means little. Searching 61 defects again, with three times the random moves, found a lower state at 7 of their 183 stable charges (4%).", "notes": ["A list of an atom's neighbours stops at twelve or fourteen, and may skip mere contacts, so more atoms can lie within its range of lengths."], "lines": [{"line": "C 1s", "atom": "C1", "which": "the defect's own C", "neighbours_in_r²SCAN": "1 N at 1.18 Å and 2 Zr at 2.45 to 2.49 Å", "Bader_charge_in_r²SCAN_e": 0.7, "against": "the line of C_i(+4) in the same crystal", "note": "With the hole in the reference the lowest empty level lies only 0.03 eV in r²SCAN and 0.03 eV in PBEsol above the highest filled one, at this k-point. So some charge may have fallen towards that hole, or another final state may lie close by, and this shift is less sure.", "shift_eV": {"r²SCAN": -5.07, "HSE06": -5.06, "PBEsol": -4.72}, "agreement_between_methods": "The three methods agree on the sign. They span 0.35 eV, or 7% of their mean size.", "parts_in_r²SCAN_eV": {"initial_state": -4.62, "screening": -0.45}, "alignment_and_images_included_in_r²SCAN_eV": -0.21, "reference_sites_in_r²SCAN": [{"neighbours": "3 O at 1.28 to 1.29 Å and 3 Zr at 2.48 to 2.87 Å", "Bader_charge_e": 2.27}]}, {"line": "N 1s", "atom": "N2", "which": "the defect's own N", "neighbours_in_r²SCAN": "1 C at 1.18 Å and 3 Zr at 2.37 to 2.80 Å", "Bader_charge_in_r²SCAN_e": -1.54, "against": "the line of N_O(-1) in the same crystal", "shift_eV": {"r²SCAN": 4.68, "HSE06": 4.91, "PBEsol": 4.29}, "agreement_between_methods": "The three methods agree on the sign. They span 0.62 eV, or 13% of their mean size.", "parts_in_r²SCAN_eV": {"initial_state": 3.86, "screening": 0.82}, "alignment_and_images_included_in_r²SCAN_eV": 0.64, "reference_sites_in_r²SCAN": [{"neighbours": "4 Zr at 2.11 to 2.19 Å and 4 O at 2.59 to 2.72 Å", "Bader_charge_e": -1.68}]}, {"line": "Zr 3d", "atom": "Zr6", "which": "the Zr whose bonds the defect changes most, or one of several such, which is on or near a site of its own, 2.4 Å from the nearest part of the defect", "neighbours_in_r²SCAN": "5 O at 2.02 to 2.12 Å, 1 N at 2.37 Å and 1 C at 2.49 Å", "Bader_charge_in_r²SCAN_e": 2.58, "against": "the line of Zr in the perfect crystal", "shift_eV": {"r²SCAN": 0.78, "HSE06": 0.85, "PBEsol": 0.75}, "agreement_between_methods": "The three methods agree on the sign. They span 0.10 eV, or 13% of their mean size.", "parts_in_r²SCAN_eV": {"initial_state": 0.79, "screening": -0.01}, "alignment_and_images_included_in_r²SCAN_eV": 0.49, "reference_sites_in_r²SCAN": [{"neighbours": "7 O at 2.05 to 2.27 Å", "Bader_charge_e": 2.66}]}], "structure_in_r²SCAN": {"shape": "One C lies between the sites, with 1 N at 1.18 Å, 6 O at 2.44 to 3.07 Å and 4 Zr at 2.45 to 3.01 Å. One N lies 0.89 Å from a 3-fold site of O, with 1 C at 1.18 Å, 4 Zr at 2.37 to 3.06 Å and 7 O at 2.57 to 3.00 Å. A 3-fold site of O is empty, 1.15 Å from the C and 2.20 Å from the N. Those two atoms are 1.18 Å apart. The empty site of O is of kind 2 of 2, which has 3 Zr at 2.05 to 2.16 Å in the perfect crystal. The site of O that holds N is of kind 2 of 2, which has 3 Zr at 2.05 to 2.16 Å in the perfect crystal.", "largest_force_eV_per_Å": 0.03, "triplet_above_the_closed_shell_at_this_structure_and_k_point_eV": 3.31, "nearest_and_most_shifted_atoms": {"columns": "atom, x, y and z (Å from the defect's middle), Bader charge (e), and initial-state shift (eV; C 1s, N 1s, O 1s and Zr 3d) from its own site in the perfect crystal, or for one of the defect's own atoms from its reference", "rows": ["C1 -0.229 -0.078 0.075 +0.70 -4.62", "N2 -0.225 1.076 -0.185 -1.54 +3.86", "Zr3 -1.444 -2.184 -0.203 +2.61 +0.50", "Zr4 1.228 -1.730 2.130 +2.65 +0.69", "O5 2.591 -0.569 0.941 -1.36 +1.00", "Zr6 2.032 0.601 -0.733 +2.58 +0.79", "Zr7 -1.344 3.238 -0.071 +2.65 +0.68", "O8 -2.415 -0.560 1.047 -1.33 +0.49", "O9 -0.497 -2.707 1.635 -1.30 +0.68", "O10 -1.967 -0.665 -1.627 -1.34 +0.58", "O11 -0.595 2.594 1.857 -1.28 +0.35", "O12 0.895 -0.147 -2.334 -1.32 +0.95", "O13 0.022 -0.156 2.703 -1.29 +0.53", "O14 -2.195 2.058 -1.760 -1.35 +0.76", "O15 -0.050 -3.469 -0.922 -1.30 +0.58", "Zr16 -0.881 0.865 -2.895 +2.65 +0.78", "O17 3.343 -0.634 -1.640 -1.32 +0.81", "O18 2.788 2.085 -1.868 -1.33 +0.96"]}, "references": {"C_i(+4)": "One C lies between the sites, with 3 O at 1.28 to 1.29 Å and 3 Zr at 2.48 to 2.87 Å.", "N_O(-1)": "One N lies on a 4-fold site of O, with 4 Zr at 2.11 to 2.19 Å and 4 O at 2.59 to 2.72 Å. The site of O that holds N is of kind 1 of 2, which has 4 Zr at 2.15 to 2.27 Å in the perfect crystal."}, "primitive_cell_Å": ["5.1534 0.0000 -0.0098", "0.0000 5.2249 0.0000", "-0.8617 0.0000 5.2606"], "supercell_matrix": [[-1, -2, -1], [1, -2, 1], [-2, 1, 1]], "nearest_image_Å": 12.5}, "run_times": ["r²SCAN relaxation in VASP, with core levels and a triplet's single point, 3 runs (144 to 145 atoms): 720 to 1,065 s each on 16 vCPUs (AMD EPYC, Intel Xeon).", "r²SCAN relaxation of the perfect cell in VASP, with core levels and Bader charges (144 atoms): 405 s on 16 vCPUs (AMD EPYC).", "r²SCAN single point in VASP, and its Bader charges in critic2, 4 runs (144 to 145 atoms): 221 to 344 s each on 16 vCPUs (AMD EPYC, Intel Xeon).", "r²SCAN single points without a core hole and with each, in VASP, from a semilocal warm-up, 5 runs (144 to 145 atoms): 501 to 819 s each on 16 vCPUs (AMD EPYC, Intel Xeon).", "HSE06 single point without a core hole, in VASP, from a semilocal warm-up, 4 runs (144 to 145 atoms): 936 to 1,571 s each on 16 vCPUs (AMD EPYC, Intel Xeon).", "HSE06 single point with a core hole, in VASP, from a semilocal warm-up, 8 runs (144 to 145 atoms): 850 to 1,860 s each on 16 vCPUs (AMD EPYC).", "PBEsol single points without a core hole and with each, in VASP, from a semilocal warm-up, 5 runs (144 to 145 atoms): 239 to 523 s each on 16 vCPUs (AMD EPYC).", "PBEsol single point without a core hole, in VASP, from a semilocal warm-up (144 atoms): 140 s on 16 vCPUs (AMD EPYC)."]}